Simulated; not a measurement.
{"formula": "CoGeSe", "space_group": "P2_1", "property": "orbital make-up of the electronic states", "method": {"name": "r²SCAN, with Löwdin's projections of the states", "program": "our DFT code", "known_error": "In our tests on 61 crystals, our DFT code and VASP agreed within 0.05 eV on a centre and 1 point on a share nine times in ten, but another choice of orbitals often changes a share by 10 to 60% of itself, and typically moves a centre by 0.1 eV, or by 0.3 for an early metal's d and 0.7 for a metal's p."}, "notes": ["Our DFT code projects the states on free atoms' orbitals, made orthogonal by Löwdin's method, and our own script averages over energy, so counts and shares are approximate.", "A shell's centre is the mean energy of the middle 80% of its filled states, over all its element's atoms, and its marks are the means around their 10% and 90% points. Its count includes its share of the bonds, so a formally empty shell has one too.", "Energies are from the valence-band top, and states are counted down to −12 eV, or −17 for Ge 4s, Ge 4p and Se 4p. A shell may have gaps between its marks, so its centre is a mean and needn't be a level. Weight in a distant band can pull a mark far out, and the centre too.", "The shares of the highest filled and the lowest empty state are means over any states that are degenerate with them. Those within 0.3 eV can differ, since a flatter band nearby can outweigh that state.", "The rest of the states lies in shells that aren't named, such as most elements' outer s, or in no orbital, as between the atoms. Most metals' empty p shells aren't projected on, so their neighbours' counts and shares take in part of that weight.", "These states are calculated without spin–orbit coupling, which would split Se 4p.", "The remaining notes are on the crystal's structure and ground state.", "r²SCAN puts the magnetic metals Cr, Fe and Co too low in energy beside many of their compounds, so this crystal's energy above the hull may be too high."], "caution": "The crystal's structure or ground state is in some doubt; see the notes after the results.", "structure": {"cell": {"a": 5.957, "b": 5.869, "c": 6.01, "beta": 115.68}, "sites": [["Ge", "2a", 0.149, 0, 0.1222], ["Ge", "2a", 0.3504, 0.4962, 0.4219], ["Co", "2a", 0.2648, 0.1436, 0.5423], ["Co", "2a", 0.2815, 0.6426, 0.0326], ["Se", "2a", 0.1512, 0.7667, 0.6195], ["Se", "2a", 0.3395, 0.2706, 0.9265]], "relaxed_in": "r²SCAN", "starting_structure": "a guess, made by putting other elements into a known structure and scaling its cell"}, "values": {"filled_shells": {"Ge 4s": {"electrons_per_atom": 1.6, "centre_eV": -8.02, "lower_mark_eV": -10.5, "upper_mark_eV": -3.6}, "Ge 4p": {"electrons_per_atom": 2.6, "centre_eV": -3.15, "lower_mark_eV": null, "upper_mark_eV": -0.7}, "Co 3d": {"electrons_per_atom": 7.9, "centre_eV": -1.72, "lower_mark_eV": -3.8, "upper_mark_eV": -0.7}, "Se 4p": {"electrons_per_atom": 4.3, "centre_eV": -4.13, "lower_mark_eV": -7.2, "upper_mark_eV": -1.2}}, "shares_within_0.3_eV_of_the_valence_band_top_percent": {"Co 3d": 47, "Ge 4p": 23, "Se 4p": 23, "Ge 4s": 1, "the rest": 5}, "shares_within_0.3_eV_of_the_conduction_band_bottom_percent": {"Co 3d": 62, "Se 4p": 19, "Ge 4p": 11, "Ge 4s": 3, "the rest": 5}, "shares_of_the_highest_filled_state_percent": {"Co 3d": 43, "Se 4p": 25, "Ge 4p": 23, "Ge 4s": 1, "the rest": 7}, "shares_of_the_lowest_empty_state_percent": {"Co 3d": 71, "Se 4p": 16, "Ge 4p": 6, "the rest": 7}}, "ground_state": {"method": "r²SCAN", "program": "our DFT code", "energy_above_hull_meV_per_atom": 56, "magnetic_order": "none"}, "notes_on_the_results": {"notes": ["Part of Ge 4p lies far down, among the s bands, which pull its lower mark down to −9.0 eV, so that isn't given as a value.", "The remaining notes are on the crystal's structure and ground state.", "Another structure of this formula, one built by analogy in space group Pbca, lies 11 meV per atom below the crystal.", "In r²SCAN, a gap as narrow as this crystal's is often half the real one, or less."]}, "run_times": {"this_property": ["Our DFT code, r²SCAN single point with density of states (12 atoms, 180 k-points, 1,100-point k-mesh for the density of states): 73 s on 16 vCPUs (AMD EPYC)."]}}